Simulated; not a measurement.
{"formula": "Ca3Mg9Zn2", "space_group": "Immm", "property": "orbital make-up of the electronic states", "method": {"name": "r²SCAN, with Löwdin's projections of the states", "program": "our DFT code", "known_error": "In our tests on 61 crystals, our DFT code and VASP agreed within 0.05 eV on a centre and 1 point on a share nine times in ten, but another choice of orbitals often changes a share by 10 to 60% of itself, and typically moves a centre by 0.1 eV, or by 0.3 for an early metal's d and 0.7 for a metal's p."}, "notes": ["Our DFT code projects the states on free atoms' orbitals, made orthogonal by Löwdin's method, and our own script averages over energy, so counts and shares are approximate.", "A shell's centre is the mean energy of the middle 80% of its filled states, over all its element's atoms, and its marks are the means around their 10% and 90% points. Its count includes its share of the bonds, so a formally empty shell has one too.", "In our tests against measurement (in arXiv:1505.05245 and arXiv:2007.11150), r²SCAN put the d states of Zn and Cd 1.6 to 3.2 eV too high.", "Energies are from the Fermi level, and states are counted down to −17 eV. A shell may have gaps between its marks, so its centre is a mean and needn't be a level. Weight in a distant band can pull a mark far out, and the centre too.", "Densities of states are of both spins, and are converged to about 5%, except beside narrow peaks and in dips. Those at the Fermi level are averaged over about 0.1 eV, so beside a steep edge they take in its tail.", "The empty d shell of Ca is projected on for the shares, and not for the counts.", "The d shell of Ca is wide enough to take in part of the neighbours' states, so its weight at the Fermi level can be too high."], "caution": "Some of these results are doubtful; see the notes after them.", "structure": {"cell": {"a": 4.847, "b": 11.513, "c": 12.573}, "sites": [["Ca", "2a", 0, 0, 0], ["Ca", "4i", 0, 0, 0.2999], ["Mg", "2d", 0.5, 0, 0.5], ["Mg", "8l", 0, 0.2803, 0.1304], ["Mg", "8l", 0, 0.3665, 0.3653], ["Zn", "4h", 0, 0.1675, 0.5]], "relaxed_in": "r²SCAN", "starting_structure": "a calculated one from the Alexandria database"}, "values": {"filled_shells": {"Zn 3d": {"electrons_per_atom": 10.0, "centre_eV": -7.34, "lower_mark_eV": -7.4, "upper_mark_eV": -7.3}}, "states_at_the_fermi_level_per_eV_per_atom": 0.55, "mean_states_per_eV_per_atom_in_ranges_from_the_fermi_level": {"−1.5 to 0 eV": 0.48, "−0.3 to 0 eV": 0.54, "0 to 0.3 eV": 0.55, "0 to 1.5 eV": 0.48}, "shares_at_the_fermi_level_percent": {"Ca 3d": 34, "the rest": 66}, "states_at_the_fermi_level_per_eV_per_atom_of_its_element": {"Ca 3d": 0.86, "Zn 3d": 0.004}}, "ground_state": {"method": "r²SCAN", "program": "our DFT code", "energy_above_hull_meV_per_atom": 83, "magnetic_order": "none"}, "notes_on_the_results": {"notes": ["Within 1.5 eV of the Fermi level the density of states, per eV and atom and averaged over about 0.1 eV, is highest (0.56) at +0.25 eV. Within 1.5 eV of the Fermi level it is lowest (0.38) at +1.05 eV.", "The rest of the states lies in shells that aren't named, such as most elements' outer s, or in no orbital, as between the atoms. At the Fermi level it is so large that the named shells are a poor description. Most metals' empty p shells aren't projected on, so their neighbours' counts and shares take in part of that weight."]}, "run_times": {"this_property": ["Our DFT code, r²SCAN single point with density of states, 2 runs (14 atoms, 8×8×8 k-mesh, 15×15×15 k-mesh for the density of states): 85 to 88 s each on 16 vCPUs (AMD EPYC).", "Of these, the runs added for the analysis of the shells (methods run: r²SCAN) used 23 vCPU-minutes.", "Of these, the runs added for the analysis of the Fermi level (methods run: r²SCAN) used 23 vCPU-minutes.", "A calculation may also rest on runs that weren't added for it."]}}